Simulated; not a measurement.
{"material": "ScAl₃ on AlGaN₂(000-1)", "family": "contacts to nitride semiconductors", "design": {"semiconductor": "AlGaN2", "face": "(000-1)", "contact": "ScAl3"}, "name": "ScAl₃ on AlGaN₂(000-1)", "semiconductor": "AlGaN2", "semiconductor_face": "(000-1)", "contact": "ScAl3", "contact_structure": "Cu₃Au type", "contact_space_group": "Pm-3m", "spin": "none, so any magnetic order is left out", "terminating_element": null, "segregated_element": null, "method": "Periodic cells of alternating semiconductor and contact, each with two interfaces and its own orientation of the contact, which takes the strain. The learned potential PET-MAD chose each cell's endings and arrangement. Our DFT code then relaxed all but the semiconductor's middle in r²SCAN (PAW, 480 eV). A barrier joins r²SCAN's Fermi level to the bulk's HSE06 band edges through the electrostatic potential in that middle, with spin–orbit coupling in the valence edge. It is the named face's, and the interface energy is the mean of that face's and the opposite one's. The interface energy is against the bulk semiconductor and the strained contact, whose strain energy is the learned potential's, at the chemical potentials given, which are in the middle of any range that is left free, and against the pure element for any added atoms. That with no reservoir has each cell at the potentials that favour it least, of those that the two crystals allow with the difference between the two mixed elements held as given. A relaxation has settled once its forces are under 0.12 eV/Å and the next step promises under 0.03 eV, or once they are under 0.35 eV/Å and two steps have gained under 0.03 eV.", "check_against_measurements": {"summary": "This method failed its comparison with measurements on such contacts. Against published electron barriers of 13 contacts on GaN and AlN, it was 1.16 eV off (root mean square), though studies of n-type and p-type layers differ by more than that among themselves. Within one study, the difference between two contacts was 1.00 eV off, which is worse than the 0.42 eV of predicting none. AlGaN₂, BN, most compounds and interface energies are unchecked. That comparison came before the search was made to favour stoichiometric faces, and a rerun of most of its cases was still worse than predicting none. The calculated gaps of GaN and AlN are 3.15 and 5.61 eV, against a measured 3.43 (Liu et al., MRS Proceedings) and 6.02 (Physical Review B 82, 075208, 2010). So these values are this method's, and aren't known to be a real contact's.", "properties": {}}, "notes": ["across this face the ordered alloy is a stack of pure planes, and each face is tried with only three of its four endings, so which parent compound's layer the contact meets, and a surplus of up to a plane, needn't be a preference", "on this polar face the barrier is rough, as the potential's slope in the semiconductor's middle is followed in a straight line to the face", "every interface is clean and at 0 K; the search lets the outer 3 to 4 Å of each crystal mix, which for a reactive metal can take up most or all of the contact, as that may be only 11 Å thick", "the search is short and can miss the lowest arrangement, and the barriers have no image lowering or band bending", "the k-mesh is shifted to leave out the zone's centre, so states at a band's very edge aren't sampled; a negative barrier means that the Fermi level lies in the band, and its size is rough", "VASP supplied the band edges' small steps from the k-mesh to the true extrema, and the spin–orbit shift", "the two mixed elements' chemical potentials differ as the energies of formation of AlN and GaN do, or as nearly as the contact allows", "in choosing the cells, any more or less N than a stoichiometric face has was priced at whichever end of the semiconductor's range of chemical potentials favours it least", "AlGaN₂ is an ordered crystal, which stands for the alloy with equal parts", "the search could add or remove outer atoms, so the element that meets the contact needn't be the one that usually ends this face"], "caution": "Some of these results are doubtful; see the notes after them.", "electron_barrier_eV": 2.0, "hole_barrier_eV": 2.18, "hse06_band_gap_eV": 4.18, "interface_energy_J_per_m2": -1.19, "interface_energy_with_no_reservoir_J_per_m2": -1.19, "values_are": "means over the cells", "cells_without_a_result": 0, "barrier_standard_error_eV": 0.27, "barrier_standard_error_is": "from the 0.27 eV by which such a contact's cells usually scatter", "chemical_potentials_against_the_elements_eV": {"Al": -0.66, "Ga": 0.0, "N": -1.94, "Sc": 0.0}, "cells": [{"contact_face": "(111)", "contact_strains_percent": [-5.7, -5.7], "area_angstrom2": 25.7, "formula": "Al29Ga12N30Sc8", "electron_barrier_eV": 2.0, "hole_barrier_eV": 2.18, "interface_energy_J_per_m2": -1.19, "rough_electron_barrier_at_the_opposite_face_eV": 1.8, "k_mesh": [6, 6, 1], "largest_force_eV_per_angstrom": 0.117, "relaxation_settled": true, "thickest_mixed_layer_angstrom": 0.0, "contact_atoms": 22, "contact_atoms_over_3.6_angstrom_from_the_semiconductors": 15, "structure_from_the_learned_potential": {"lattice_angstrom": [[4.718, 2.724, 0.0], [-4.718, 2.724, 0.0], [0.278, -1.7, 38.351]], "species": ["Al", "Al", "Al", "Sc", "N", "Sc", "Al", "Sc", "N", "N", "Al", "Al", "N", "N", "N", "Al", "Ga", "Ga", "N", "N", "N", "Ga", "Al", "Al", "Al", "N", "N", "N", "Ga", "Ga", "Ga", "N", "N", "N", "Al", "Al", "Al", "N", "N", "N", "Ga", "Ga", "Ga", "N", "N", "N", "Al", "Al", "Al", "N", "N", "N", "Ga", "Ga", "Ga", "N", "N", "N", "Al", "Al", "Al", "N", "N", "N", "Al", "Sc", "Sc", "Sc", "Al", "Al", "Al", "Al", "Al", "Sc", "Al", "Al", "Al", "Sc", "Al"], "cartesian_positions_angstrom": [[0.497, 3.986, -16.027], [2.862, 2.621, -15.919], [0.486, 1.281, -15.644], [-1.878, 2.633, -15.956], [-1.635, 2.776, -12.401], [0.023, 3.63, -13.198], [1.562, 0.92, -12.964], [-1.558, 0.89, -13.132], [1.565, 2.648, -12.338], [-4.637, 2.744, -12.341], [1.57, 2.714, -10.456], [0.013, 5.445, -10.456], [-1.571, 0.911, -9.922], [-0.003, 3.626, -9.908], [1.58, 0.903, -9.885], [-1.575, 2.73, -10.48], [-0.0, 3.629, -7.928], [1.578, 0.904, -7.92], [-1.568, 2.72, -7.275], [-4.719, 2.722, -7.28], [1.575, 2.724, -7.283], [-1.571, 0.909, -7.934], [-1.571, 2.722, -5.375], [-0.0, -0.001, -5.377], [1.574, 2.723, -5.378], [-3.145, 3.63, -4.814], [-1.573, 0.906, -4.812], [0.0, 3.63, -4.813], [-3.145, 3.632, -2.846], [-1.573, 0.908, -2.846], [0.0, 3.632, -2.846], [-1.573, 2.724, -2.178], [0.0, 0.0, -2.178], [1.573, 2.724, -2.178], [-1.573, 2.724, -0.286], [0.0, 0.0, -0.286], [1.573, 2.724, -0.286], [-3.145, 3.632, 0.286], [-1.573, 0.908, 0.286], [0.0, 3.632, 0.286], [-3.145, 3.632, 2.252], [-1.573, 0.908, 2.252], [0.0, 3.632, 2.252], [-1.573, 2.724, 2.919], [0.0, 0.0, 2.919], [1.573, 2.724, 2.919], [-1.571, 2.723, 4.806], [-0.001, 0.001, 4.806], [1.576, 2.725, 4.806], [-3.145, 3.632, 5.389], [-1.572, 0.908, 5.402], [0.001, 3.632, 5.39], [1.573, 0.909, 7.336], [0.0, 3.633, 7.337], [-1.572, 0.909, 7.362], [-4.707, 2.719, 8.027], [-1.574, 2.737, 8.027], [1.562, 2.718, 8.027], [1.55, 2.71, 9.903], [-4.691, 2.713, 9.903], [-1.573, 2.755, 9.903], [-1.573, 0.909, 10.387], [0.001, 3.634, 10.564], [1.574, 0.91, 10.571], [-1.571, 0.909, 12.224], [-0.004, 3.631, 12.699], [-3.149, 3.63, 12.718], [3.134, 3.63, 14.907], [0.783, 2.262, 15.23], [-1.59, 3.63, 15.231], [-3.938, 2.276, 15.227], [-2.365, 2.267, 17.51], [2.357, 2.285, 17.536], [-0.01, 3.635, 17.705], [-0.018, 0.909, 17.521], [3.929, 2.265, 20.062], [-0.801, 2.255, 20.022], [1.565, 0.896, 19.936], [1.562, 3.628, 20.036]]}, "structure_relaxed_in_r2scan": {"lattice_angstrom": [[4.718, 2.724, 0.0], [-4.718, 2.724, 0.0], [0.233, -1.662, 38.318]], "species": ["Al", "Al", "Al", "Sc", "N", "Sc", "Al", "Sc", "N", "N", "Al", "Al", "N", "N", "N", "Al", "Ga", "Ga", "N", "N", "N", "Ga", "Al", "Al", "Al", "N", "N", "N", "Ga", "Ga", "Ga", "N", "N", "N", "Al", "Al", "Al", "N", "N", "N", "Ga", "Ga", "Ga", "N", "N", "N", "Al", "Al", "Al", "N", "N", "N", "Ga", "Ga", "Ga", "N", "N", "N", "Al", "Al", "Al", "N", "N", "N", "Al", "Sc", "Sc", "Sc", "Al", "Al", "Al", "Al", "Al", "Sc", "Al", "Al", "Al", "Sc", "Al"], "cartesian_positions_angstrom": [[0.548, 3.993, -16.026], [2.91, 2.61, -15.932], [0.536, 1.287, -15.666], [-1.829, 2.625, -16.027], [-1.642, 2.772, -12.38], [0.015, 3.625, -13.206], [1.557, 0.92, -12.971], [-1.561, 0.899, -13.167], [1.568, 2.651, -12.339], [-4.648, 2.748, -12.342], [1.568, 2.717, -10.468], [0.006, 5.449, -10.47], [-1.575, 0.913, -9.91], [-0.007, 3.63, -9.902], [1.572, 0.907, -9.878], [-1.584, 2.732, -10.486], [-0.004, 3.631, -7.94], [1.572, 0.907, -7.93], [-1.573, 2.722, -7.27], [-4.723, 2.723, -7.274], [1.571, 2.728, -7.275], [-1.574, 0.911, -7.944], [-1.573, 2.723, -5.379], [-0.002, -0.0, -5.382], [1.572, 2.726, -5.382], [-3.147, 3.632, -4.807], [-1.574, 0.908, -4.805], [-0.001, 3.632, -4.805], [-3.145, 3.632, -2.846], [-1.573, 0.908, -2.846], [0.0, 3.632, -2.846], [-1.573, 2.724, -2.178], [0.0, 0.0, -2.178], [1.573, 2.724, -2.178], [-1.573, 2.724, -0.286], [0.0, 0.0, -0.286], [1.573, 2.724, -0.286], [-3.145, 3.632, 0.286], [-1.573, 0.908, 0.286], [0.0, 3.632, 0.286], [-3.145, 3.632, 2.252], [-1.573, 0.908, 2.252], [0.0, 3.632, 2.252], [-1.573, 2.724, 2.919], [0.0, 0.0, 2.919], [1.573, 2.724, 2.919], [-1.572, 2.721, 4.817], [-0.002, -0.0, 4.817], [1.575, 2.724, 4.817], [-3.146, 3.63, 5.38], [-1.573, 0.907, 5.397], [0.001, 3.631, 5.38], [1.573, 0.905, 7.342], [0.0, 3.63, 7.343], [-1.573, 0.906, 7.376], [-4.706, 2.715, 8.01], [-1.572, 2.735, 8.009], [1.561, 2.714, 8.01], [1.549, 2.707, 9.91], [-4.693, 2.707, 9.91], [-1.573, 2.748, 9.909], [-1.572, 0.905, 10.357], [-0.0, 3.628, 10.541], [1.574, 0.905, 10.542], [-1.579, 0.886, 12.218], [0.013, 3.634, 12.681], [-3.162, 3.634, 12.682], [3.14, 3.636, 14.886], [0.787, 2.26, 15.199], [-1.589, 3.637, 15.184], [-3.93, 2.285, 15.189], [-2.368, 2.278, 17.478], [2.356, 2.283, 17.5], [-0.006, 3.639, 17.644], [-0.006, 0.913, 17.489], [3.935, 2.264, 19.982], [-0.793, 2.263, 19.943], [1.573, 0.898, 19.933], [1.57, 3.63, 19.947]]}}], "notes_on_the_results": {"notes": ["a negative interface energy may mean that the two crystals gain by reacting, or may come from where a free chemical potential was put in its range. The barrier is that of the arrangements found, and another search could give a different one"]}, "run_times": ["structure search with the learned potential PET-MAD, 2 runs (79 to 200 atoms): 458 to 949 s each on 16 vCPUs (AMD EPYC).", "r²SCAN relaxation in our DFT code (79 atoms): 115 s on 16 vCPUs (AMD EPYC).", "r²SCAN single point in our DFT code (79 atoms): 141 s on 16 vCPUs (AMD EPYC)."]}